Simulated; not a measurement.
{"formula": "SnMoO4", "space_group": "Cmmm", "property": "relaxed structure and formation energy", "method": {"name": "r²SCAN", "program": "dft", "known_error": "On oxides and halides in our tests, it missed measured formation enthalpies by 0.07 eV per atom and volumes by 1% on average. Its competing phases and elements may have used any of our builds. Put on one zero, their energies agreed within 0.13 meV per atom in nine of ten, but about one magnetic run in fifty ended in another state."}, "notes": ["A learned potential took the relaxation's first steps, and DFT finished it. No distortion of lower symmetry was looked for, except any that an order of spins or orbitals brings, so the crystal may be unstable against one.", "The values with spin–orbit coupling rest on a further run, with no atom moved and the spins started along c. All the others leave it out.", "The hull is built from a list of measured and predicted phases of these elements, in the same method. Most of those were relaxed by a learned potential and then loosely by DFT, which in a few left the potential's cell as it was.", "In our tests the cohesive energies of 22 transition metals missed by 0.4 eV per atom on average, and a compound carries its elements' errors in proportion.", "The states at the Fermi level are averaged over about 0.1 eV.", "A label such as O1 counts that element's sites, in the structure's order.", "The formation energy is relative to grey Sn, bcc Mo and O₂ molecules.", "Without a U, r²SCAN can turn an insulating oxide or halide with moments into a metal.", "r²SCAN can give a metal moments that are too large, or that the real one lacks, and can choose the wrong order."], "caution": "Some of these results are doubtful; see the notes after them.", "values": {"formation_energy_eV_per_atom": -1.891, "energy_above_hull_meV_per_atom": 98, "cohesive_energy_eV_per_atom": 5.27, "band_gap_eV": 0.0, "states_at_fermi_level_per_eV_per_atom": 0.24, "unenhanced_sommerfeld_coefficient_mJ_per_K2_per_mol_of_atoms": 0.57, "density_g_per_cm3": 6.52, "volume_Å3_per_atom": 11.83, "magnetic_order": "ferromagnetic", "kind_of_order_is_decided_in_this_method": false, "net_moment_μB_per_formula_unit": 2.0, "formation_energy_with_spin_orbit_eV_per_atom": -1.887, "band_gap_with_spin_orbit_eV": 0.0, "states_at_fermi_level_with_spin_orbit_per_eV_per_atom": 0.24, "dimensions_of_bonding": 3, "is_polar": false, "nearest_neighbours_Å": {"Mo–O": 2.02, "Sn–O": 2.07}, "neighbours": {"Sn": "6 O at 2.07 Å [SnO₆ octahedron, angles 79 to 101°]", "Mo": "6 O (2 at 2.02 and 4 at 2.03 Å) [MoO₆ octahedron, angles 76 to 104°]", "O1": "1 Mo at 2.02 Å and 2 Sn at 2.07 Å", "O2": "2 Mo at 2.03 Å and 1 Sn at 2.07 Å"}, "shortest_distances_of_other_pairs_Å": {"Sn–Sn": 3.2, "Mo–Mo": 3.2, "Sn–Mo": 3.69}, "lowest_mixture_of_other_formulas": [{"formula": "MoO2", "space_group": "P2_1/c", "share_of_atoms": 0.5, "formation_energy_eV_per_atom": -2.11, "structure_is_from": "the Materials Project"}, {"formula": "SnO2", "space_group": "P4_2/mnm", "share_of_atoms": 0.5, "formation_energy_eV_per_atom": -1.869, "structure_is_from": "the Materials Project"}], "energy_above_that_mixture_meV_per_atom": 98}, "structure": {"cell": {"a": 6.681, "b": 6.648, "c": 3.196}, "sites": [["Sn", "2a", 0, 0, 0], ["Mo", "2c", 0.5, 0, 0.5], ["O", "4h", 0.1971, 0, 0.5], ["O", "4i", 0, 0.3108, 0]], "relaxed_in": "r²SCAN", "before_relaxation": {"source": "a calculated one from the Alexandria database", "space_group": "Cmmm", "cell": {"a": 6.753, "b": 6.789, "c": 3.249}, "sites": [["Sn", "2a", 0, 0, 0], ["Mo", "2c", 0.5, 0, 0.5], ["O", "4h", 0.1984, 0, 0.5], ["O", "4i", 0, 0.3055, 0]]}}, "notes_on_the_results": {"notes": ["Through its 6 O, Sn shares edges with 2 Sn, and corners with 8 Mo. Through its 6 O, Mo shares edges with 2 Mo, and corners with 8 Sn.", "Learned potentials relaxed some other structures of this formula and put them higher, and DFT didn't calculate them, so one may still be lower.", "The magnetic order is undecided, since the lowest states are too close to rank with confidence.", "It has no gap, as the valence and conduction bands overlap, by at least 0.43 eV.", "With spin–orbit coupling it has no gap, as the valence and conduction bands, of both spins together, overlap by at least 0.43 eV. Without it there is none, as they overlap by at least 0.43 eV. The two overlaps come from different k-points, so a change in them needn't all be the coupling's."]}, "run_times": {"relaxation_and_ground_state": ["The learned potential PET-MAD, first guess at the structure, which DFT may not use (6 atoms): 18 s on 4 vCPUs (AMD EPYC).", "r²SCAN single point, 13 runs: from 5 s (6 atoms, 252 k-points, light settings) to 17 s (6 atoms, 1,296 k-points, spin-polarised) on 4 vCPUs, summing to 2.0 min.", "r²SCAN single point, 4 runs (spin-polarised): from 5 s (24 atoms, 72 k-points, light settings) to 13 s (24 atoms, 80 k-points, light settings) on 16 vCPUs (AMD EPYC), summing to 31 s.", "r²SCAN relaxation, 3 runs (spin-polarised): from 9 s (12 atoms, 120 k-points, 6 steps) to 10 s (12 atoms, 256 k-points, 7 steps) on 16 vCPUs, summing to 29 s.", "r²SCAN single point with band energies, 4 runs (6 atoms, 1,296 k-points, spin-polarised): from 6 s (bands at 38 k-points) to 44 s (bands at 1,550 k-points) on 16 vCPUs, summing to 73 s.", "r²SCAN single point with band energies (6 atoms, 1,296 k-points, bands at 4 k-points, spin-polarised): 19 s on 4 vCPUs (Intel Xeon).", "r²SCAN single point with density of states (6 atoms, 250 k-points, 2,000-point k-mesh for the density of states, spin-polarised): 7 s on 16 vCPUs (AMD EPYC).", "r²SCAN+SOC single point with density of states (6 atoms, 250 k-points, 2,000-point k-mesh for the density of states): 30 s on 16 vCPUs (AMD EPYC).", "r²SCAN+SOC single point with band energies (6 atoms, 250 k-points, bands at 20 k-points): 46 s on 4 vCPUs (AMD EPYC).", "Together these used 59 vCPU-minutes."]}}